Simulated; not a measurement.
{"formula": "BaAlNbO5", "space_group": "C2/c", "property": "point defect", "of": {"defect": "Nb on Al's site"}, "method": {"name": "r²SCAN supercell at one k-point, searched from several starting structures in PBEsol, relaxed in VASP, given its energies by single points in our DFT code, corrected for its size, and set against HSE06's band edges", "program": "VASP 6.6.1 for the supercells' structures, with our DFT code for their energies, our DFT code for the band edges and the permittivity, and pydefect 0.10.1 for the correction", "known_error": "This sort of defect wasn't checked systematically, but donors' levels deeper than 0.1 eV were 0.4 eV from measured ones on average, and anion vacancies' 0.6 eV; formation energies were 0.5 eV off for Schottky and Frenkel pairs, nearly all in halides, and a like calculation of neutral oxygen vacancies was 0.8 eV off. All those tests but the oxygen vacancies' had VASP's energies for the supercells, and not our DFT code's. The cells weren't relaxed again in our DFT code, which would usually change the energies only slightly. A capture's relaxation and emission peak are more sensitive to that."}, "notes": ["Charges from +2 to 0 were calculated, in a supercell of 80 atoms whose images lie 10.6 Å apart. There, at one mean-value k-point, away from Γ, VASP relaxed ten defect structures with PBEsol, and then, with r²SCAN, the best at each charge that the defect held. A relaxation stops, often at its first step in the second functional, once it is predicted to gain under 4 meV more in the first or 8 meV in the second, and that gain is counted. One that runs out of steps may have up to 50 meV left. The size correction (after Kumagai and Oba) uses a static permittivity of 13 to 146 by axis.", "Each charge's spin was chosen at a k-point that splits degenerate levels, and in PBEsol unless another came close there, so a higher one may be the true one. Only the nearest neighbours are listed, so longer bonds may be left out. In such a compound of Nb, HSE06's gap may be too wide as well as too narrow, and the levels' depths err with it. The edges' error also passes into the formation energies of charged states, and of those with a shallow or localised carrier.", "The remaining notes are on the crystal's structure and ground state.", "In a wide-gap oxide of Ti, V, Nb, Ta, Mo or W, the gap in r²SCAN is typically 0 to 15% below the measured edge of absorption, by our tests."], "caution": "Some of these results are doubtful; see the notes after them.", "structure": {"cell": {"a": 7.042, "b": 9.358, "c": 7.524, "beta": 114.39}, "sites": [["Ba", "4e", 0, 0.3321, 0.25], ["Al", "4e", 0, 0.6898, 0.25], ["Nb", "4a", 0, 0, 0], ["O", "4e", 0, 0.0556, 0.25], ["O", "8f", 0.0856, 0.1989, 0.605], ["O", "8f", 0.204, 0.4281, 0.8987]], "relaxed_in": "r²SCAN", "starting_structure": "a guess, made by putting other elements into a known structure and scaling its cell"}, "values": {"host_band_gap_eV": 4.48, "stable_charges": [2, 1, 0], "further_charges_may_be_stable": true, "transition_levels": [{"charges": "+2/+1", "above_valence_band_eV": 3.77, "below_conduction_band_eV": 0.71, "kind": "electron localised at the defect"}, {"charges": "+1/0", "above_valence_band_eV": null, "below_conduction_band_eV": null}], "formation_energy_with_fermi_level_at_valence_band_top_eV": {"+2": -7.19, "+1": -3.42, "0": null}, "formation_energy_with_fermi_level_in_mid_gap_eV": -2.71, "growth_for_these_energies": {"favours_the_defect": "most", "chemical_potentials_from_elements_at_0_K_eV": {"Nb": -1.07, "Al": -2.58}, "in_equilibrium_with": ["the phases into which the crystal would decompose, in its place", "solid Ba₇Al₆₄O₁₀₃ from the Materials Project", "solid BaNb₂O₆ from the Materials Project", "solid Ba₅Nb₄O₁₅ from the Materials Project", "solid Ba₉Nb₁₀O₃₀ from the Materials Project"]}, "opposite_growth": {"chemical_potentials_from_elements_at_0_K_eV": {"Nb": -7.82, "Al": -6.63}, "in_equilibrium_with": ["the phases into which the crystal would decompose, in its place", "O₂ gas at 1000 K and 1 bar", "solid Ba₇Al₆₄O₁₀₃ from the Materials Project", "solid BaNb₂O₆ from the Materials Project", "solid Ba₅Nb₄O₁₅ from the Materials Project"], "adds_to_formation_energy_eV": 2.7}, "unpaired_electrons": {"+2": 0, "+1": 1}, "capture_of_a_carrier": {"charge_before": 1, "captures": "hole", "zero_phonon_line_eV": 3.77, "relaxation_energy_eV": 0.81, "mean_phonon_energy_meV": 90, "huang_rhys_factor": 8.9, "classical_barrier_to_nonradiative_capture_eV": 2.72, "emission_peak_if_radiative_eV": 2.96, "emission_width_at_300_K_eV": 0.65}}, "ground_state": {"method": "r²SCAN", "program": "our DFT code", "energy_above_hull_meV_per_atom": 56, "magnetic_order": "none"}, "notes_on_the_results": {"notes": ["Aligned by the mean electrostatic potential, HSE06's valence-band top lies 0.74 eV below r²SCAN's, and its conduction-band bottom 0.32 eV above r²SCAN's, whose gap is 3.41 eV with the supercell's settings. Unless it is said below, a deep level stays put while those edges move, so its depth changes by that edge's shift.", "The formation energies and levels are from single points in our DFT code with r²SCAN, at the same k-point, on the structures that VASP relaxed: the perfect cell's and the defect's at charges of +2, +1 and 0, and also as the trapped electron distorts it. The elements' energies are our DFT code's too, as the chemical potentials are. The structures, the spins, the orbitals that decide which states count, the band masses and the relaxation that follows a capture are VASP's. So are r²SCAN's own gap and band edges above, and the energy by which the perfect crystal traps a carrier, which therefore compares only roughly with the energies here.", "At the level (+2/+1) the electron is localised on a single Nb (one with 6 O neighbours). Its energy is taken from the orbital that it fills, in the distorted cell with that orbital empty, since r²SCAN would spread it out, and moves with the conduction-band bottom from r²SCAN to HSE06. The level (+1/0) isn't given: a further electron may well be held like the one before it, but this method can't show how deeply. It isn't known whether the defect can turn negative.", "At a charge of +2, it has 4 O at 1.85 to 1.89 Å, where Al had 4 O at 1.79 Å. At a charge of +1 the defect has the localised electron. 64% of its orbital is on one Nb, with 11% on another Nb nearby. The first Nb's 6 bonds to O, of 1.94 to 2.14 Å, lengthen by between 0.00 and 0.07 Å.", "These energies put the crystal 56 meV per atom above its competing phases of other formulas, so it is taken as level with them, which narrows the chemical potentials' range or fixes them.", "At a charge of +1 the defect can capture a hole from the valence-band top, which frees 3.77 eV. The atoms then move, by 1.8 amu^½ Å in mass-weighted distance, and give 0.81 eV to phonons, so the emission peaks at 2.96 eV. Of that relaxation, 0.38 eV is the correction for the cell's size, mostly for the ions' polarisation beyond it. The motion and its forces are only those within the cell. By the forces that set off that motion, the phonons' mean energy is 90 meV, and so the Huang–Rhys factor is 8.9. That makes the band 0.64 eV wide at half its height in the cold, and 0.65 eV at 300 K. The two states' parabolas cross 2.7 eV up, which is the classical barrier to capture without light. Any error in HSE06's gap passes into these energies. Stiff modes rule the phonons' mean energy, so the Huang–Rhys factor is a lower bound. This isn't the light of a transition within Nb's own d or f shells, which wasn't calculated. The hole is taken from its band's edge, though by this method it first traps itself in this crystal, by 0.91 eV, which would lower the zero-phonon line by as much. In our tests in GaN, this method's emission peaks were 0.15 to 0.9 eV too low.", "Where Nb has a partly filled d or f shell, its levels are less sure, since r²SCAN misplaces such a shell. At a charge of 0 a state with two unpaired electrons lay lowest in PBEsol, but had some of its charge in a band. So the one that was kept, with no unpaired electrons, may be an excited state, and that charge more stable than it seems.", "These further numbers aren't settled. A state at a charge of 0 isn't counted, since this method can't put a further, loosely held electron on the same footing as the trapped first one. If it is counted, then by r²SCAN's own states, at +2, +1 and 0, without the trapped one, (+1/0) lies 0.51 eV inside the conduction band. A carrier in a wide orbital is counted from its band edge there, and moves with it from r²SCAN to HSE06. The energy of so spread an electron depends on the cell. At its one k-point, the perfect crystal's lowest empty level lies 0.00 eV above the conduction-band bottom.", "By this method an electron also traps itself in the perfect crystal, by 0.44 eV, so no more than the rest of its depth binds it to the defect.", "These numbers aren't settled, and are only for information. With the Fermi level at the valence-band top, the formation energy came out at 1.04 eV or less at a charge of 0. A bound isn't a run's energy, but that of the next charge with a weakly bound carrier added.", "O₂ is taken as no richer than at 1000 K and 1 bar, and all else is at 0 K. With the Fermi level less than 3.60 eV above the valence-band top its energy is below zero, so it would form until it had pushed the Fermi level back. No growth is in equilibrium with so unstable a crystal. Its own atoms' chemical potentials are on average 0.06 eV higher than those that are used, and one element's may be many times that, which would shift the formation energies, but not the levels."]}, "run_times": {"this_property": ["Our DFT code, r²SCAN single point (16 atoms, 45 k-points): 12 s on 4 vCPUs (Intel Xeon).", "Our DFT code, HSE06 single point with band energies (16 atoms, 24 k-points, bands at 5 k-points): 64 s on 16 vCPUs (Intel Xeon).", "Our DFT code, r²SCAN single point with band energies (16 atoms, 84 k-points, bands at 4 k-points): 24 s on 4 vCPUs (Intel Xeon).", "Our DFT code, r²SCAN DFPT Γ-point phonons, permittivity and Born charges with their ground state (16 atoms, 45 k-points, further k-points of its own for the field's response): 67 s on 16 vCPUs (Intel Xeon).", "Our DFT code, r²SCAN DFPT Γ-point phonons with their ground state (16 atoms, 160 k-points): 63 s on 16 vCPUs (Intel Xeon).", "pydefect, finite-size charge corrections, 15 runs: 2 to 11 s each on 4 vCPUs, summing to 66 s.", "Our DFT code, r²SCAN single point, 5 runs (80 atoms, 1 k-point): from 16 s (charged cell) to 50 s on 4 vCPUs (Intel Xeon), summing to 2.8 min.", "Our DFT code, r²SCAN single point with band energies (16 atoms, 84 k-points, bands at 15 k-points): 12 s on 4 vCPUs (Intel Xeon).", "Its runs, timed or not, include those on the perfect crystal, and any on an element, but not those behind its hull of competing phases."]}}